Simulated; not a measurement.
{"formula": "RbKPuCl6", "space_group": "P-31c", "property": "magnetic ground state among collinear orders", "method": {"name": "r²SCAN+rVV10", "program": "dft", "known_error": "On compounds of Ce, Yb and the actinides in our tests, it told rightly whether a magnet has a net moment or is an antiferromagnet in 29 of 41, and gave moments to 30 of 43 that have no magnetic order."}, "notes": ["The moments are spins alone, and a site's is that within a sphere whose radius is about 0.4 of its atom's shortest bond.", "The values with spin–orbit coupling rest on a further run, with no atom moved and the spins started along c. All the others leave it out. A small change in an actinide's spin doesn't show that the coupling matters little.", "A partly filled 5f shell has several states in r²SCAN, and a calculation can end in one that is up to 0.1 eV per atom above the lowest, with another gap and another ranking of the magnetic orders.", "The moments on plutonium are the spins alone, without the orbital moment, which opposes the spin and is usually as large or larger. The real moments on plutonium, and their order, may be quite different, or they may vanish.", "r²SCAN puts the filled 5f levels of plutonium too high and the empty ones too low, so the real gap may be much wider than r²SCAN's, as it was by 1.5 to 2 eV in our tests of three dioxides."], "caution": "Some of these results are doubtful; see the notes after them.", "structure": {"cell": {"a": 7.701, "c": 12.08}, "sites": [["Rb", "2b", 0, 0, 0], ["K", "2c", "1/3", "2/3", 0.25], ["Pu", "2d", "2/3", "1/3", 0.25], ["Cl", "12i", 0.0493, 0.3915, 0.6289]], "relaxed_in": "r²SCAN+rVV10", "starting_structure": "a calculated one from the Alexandria database"}, "values": {"magnetic_order": "ferromagnetic", "kind_of_order_is_decided_in_this_method": false, "net_moment_μB_per_formula_unit": 4.0, "magnetisation_T": 0.15, "site_moments_μB": {"Pu": 3.85}, "with_spin_orbit": {"sizes_of_spin_moments_μB": {"Pu": 3.67}, "net_spin_moment_μB_per_formula_unit": 3.86}, "without_it_on_the_same_k_points": {"sizes_of_spin_moments_μB": {"Pu": 3.85}, "net_spin_moment_μB_per_formula_unit": 4.0}, "list_of_orders_from_another_structure_or_filling": [{"order": "spins opposed in 1/3 of the Pu–Pu pairs at 7.50 Å", "energy_meV_per_magnetic_atom": -218}, {"order": "parallel spins", "energy_meV_per_magnetic_atom": 0}, {"order": "spins opposed in all of the Pu–Pu pairs at 7.50 Å", "energy_meV_per_magnetic_atom": 0.0}]}, "ground_state": {"method": "r²SCAN+rVV10", "program": "dft", "energy_above_hull_meV_per_atom": 40}, "notes_on_the_results": {"notes": ["By their coarse meshes of k-points, the list's energies can be several meV off.", "The runs in the list of orders had another structure, spin state or filling of the orbitals than the ground state, so their energies don't measure the coupling of its spins.", "The magnetic order is undecided, since the lowest states are too close to rank with confidence. One of them has opposed spins and no net moment, and the values are for another.", "This is the lowest state found from 13 collinear starts. The list's distances and energies, per Pu, are from rougher runs with fewer k-points, on one structure close to the final one. With the two compared states relaxed and with the full k-points, the best other state lies within 0.1 meV per Pu of it.", "Parallel spins gain 147 meV per Pu by a distortion that changes the crystal's symmetry, to which an opposed order led, and the comparison allows for that. Much of that gain may come from another filling of the f orbitals, and not from the atoms' moves.", "A distortion to a lower symmetry strains the crystal by up to 1.1% and shifts atoms by up to 0.04 Å, which is averaged out in the structure that is given.", "The list has an opposed order 218 meV per Pu below parallel spins, and no final run has, so they probably reached different fillings of the orbitals. So the order is in doubt, and the final runs' difference needn't be a coupling of the spins."]}}